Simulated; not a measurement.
{"step": "TaCp(NH)(CO)2* → TaCp(NH)(CO)* + CO*", "abbreviations": {"Cp": "cyclopentadienyl, C5H5"}, "face": "ε-TaN(10-11)", "about": "Part of a network of reactions for the thermal atomic layer deposition of TaN on itself. The slab was cut from the crystal at rev-vdW-DF2's lattice (a = 5.210, c = 2.913 Å), and is 9.2 Å thick, with its lowest 58% of atoms held and N outermost. In rev-vdW-DF2 it had the lowest surface energy of 12 endings with the film's own formula, of 4 low-index faces that aren't polar, each in its smallest cell. In rev-vdW-DF2's tests of this slab with Cl, CO and an adatom, a finer k-mesh than the energies' moved an energy of adsorption by up to 0.02 eV (0.7%), a wider cell (where the site was the same) by 0.006 eV (0.3%), and more held layers by 0.03 eV (1.1%), where the percentages are of those energies' mean size. Vibrations are taken on a rigid slab, so by the reduced mass the stretch of a bond to one of its N, other than H's, can be a quarter or more too low. The film is taken to be this form of the crystal, though it may grow in another, or be amorphous.", "method": "Plane-wave PAW DFT in our DFT code. rev-vdW-DF2 made the structures and vibrations, from starts that learned potentials proposed, and r²SCAN+rVV10, optB88-vdW and RPBE are single points on those structures. optB88-vdW is close kin to rev-vdW-DF2, so their agreement shows little, and RPBE has no dispersion, so it binds large fragments too weakly. A star marks what is adsorbed. Each fragment is alone in its cell on a clean face, where a film that grows is crowded and rough. Energies are electronic, with no zero-point energy unless they say so. The slab is Ta84N84, with its lowest 98 atoms held, in a cell of 1.96 nm² by 25 Å, with a dipole correction. Its k-mesh is 2×2 shifted for structures and 2×2 shifted for energies, which are extrapolated from a Gaussian smearing of 0.2 eV. Each energy had a search for lower electronic states. rev-vdW-DF2's also tested for a magnet, and the other methods have spin only where it found one. Wavenumbers are with the slab held still, so by the reduced mass the stretch of a bond to one of its atoms is too low, by up to about half where that atom is much the lighter. Reactants and products are each at their lowest found, and apart, from runs that aren't among those timed here. Atoms count as bonded within 1.22 times the sum of their covalent radii plus 0.1 Å, and hollows of different stacking aren't told apart.", "search": "The learned potential PET-MAD began 18 scans and 40 guesses with the bonds half made, and refined the lowest, which it also tried at 24 other places. Another learned potential climbed from 32 copies of the lowest tops. DFT tried 2 of the lowest paths, and a lower one may exist. Moves between sites and conformers are taken to be faster than the step. One calculator jumped between all these structures, which is the likely cause of any warning on its trajectory's energy.", "known_errors": ["Against 15 barriers of small molecules on Ru, Rh, Ir and NiAl, derived from measurements (three are those of functionals that match molecular beams, one of them RPBE), the mean absolute error was 0.41 eV (46% of the mean size) in rev-vdW-DF2, 0.50 (55%) in r²SCAN+rVV10, 0.35 (39%) in optB88-vdW and 0.16 (18%) in RPBE. On average rev-vdW-DF2 put the 7 from the gas 0.56 eV (77%) too low, the 5 splittings on the surface 0.29 eV (31%) too low and the 3 recombinations 0.28 eV (22%) too high. In rev-vdW-DF2, 29 differences between them of over 0.2 eV (0.87 on average) were 58% off, and 86% had the right sign. So rev-vdW-DF2 missed our pass mark (0.2 eV and 25%, with differences under 50% off and 85% right in sign). RPBE met it. Trends between faces are barely tested. No measured case had a halogen, a precursor or a large ligand, or was on Mo or a silicide.", "In all 26 whole reactions that were checked against tabulated enthalpies (of metal halides, carbonyls and RuO₄), all four methods put the way from the gaseous precursor to the film too far uphill, by a mean 1.6 to 1.9 eV a molecule (47% to 57% of the mean size). Their spread doesn't show this error, and how it's shared among the steps is unknown.", "A random 162 steps were searched again on PET-MAD alone, about three times as hard and from another seed. In rev-vdW-DF2 its top was over 0.1 eV lower (about 14% of a typical barrier) in 24, and that much higher in 11. Only 10 of the lower ones were converged saddles that lead to the products, and those were at most 0.5 eV lower.", "As a test of the program alone, VASP made r²SCAN+rVV10 single points on the same structures for 1099 steps of smaller fragments without spin. Its barriers differed from our DFT code's by a mean 0.004 eV (0.6% of their mean size), and by at most 0.03."], "outcome": "The top is a saddle that was converged on DFT's forces, with a negative curvature along its mode. DFT relaxations from its two sides gave the structures before and after it. Those could stop at 0.05 eV/Å, so either may be a shelf and no true minimum.", "top_above_the_reactants_eV": {"rev-vdW-DF2": 0.37, "r²SCAN+rVV10": 0.37, "optB88-vdW": 0.37, "RPBE": 0.36, "range": "0.01 eV, 3% of their mean size (0.00 eV without RPBE)"}, "reaction_energy_eV": {"rev-vdW-DF2": -0.13, "r²SCAN+rVV10": -0.08, "optB88-vdW": -0.12, "RPBE": -0.17, "range": "0.09 eV, 72% of their mean size (0.05 eV without RPBE)", "signs": "agree"}, "rates": {"about": "By transition-state theory, at kT/h over the highest in free energy of the top and the two sides, with no tunnelling, diffusion or count of equivalent paths. Where two fragments meet, a constant is per site, and is to be multiplied by both coverages. The adsorbate's atoms vibrate harmonically on a rigid slab, with imaginary modes and those under 50 cm⁻¹ raised to that, which understates the entropy of what is loosely bound.", "°C": [200, 300, 400], "forward": {"rev-vdW-DF2_zero_point_change_to_the_top_eV": -0.02, "rev-vdW-DF2_prefactor_over_the_top_at_300_°C_per_s": "2.9e+12", "log10_rate_constant_per_s": {"rev-vdW-DF2": [8.8, 9.4, 9.9], "r²SCAN+rVV10": [8.7, 9.4, 9.8], "optB88-vdW": [8.7, 9.4, 9.8], "RPBE": [8.8, 9.4, 9.9], "range": [0.1, 0.0, 0.1], "range_without_RPBE": [0.1, 0.0, 0.1]}}, "backward": {"rev-vdW-DF2_zero_point_change_to_the_top_eV": -0.03, "rev-vdW-DF2_prefactor_over_the_top_at_300_°C_per_s": "1.8e+12", "log10_rate_constant_per_s": {"rev-vdW-DF2": [7.3, 8.2, 8.8], "r²SCAN+rVV10": [7.7, 8.5, 9.1], "optB88-vdW": [7.4, 8.2, 8.9], "RPBE": [6.8, 7.8, 8.5], "range": [0.9, 0.7, 0.6], "range_without_RPBE": [0.4, 0.3, 0.3]}}}, "in_rev-vdW-DF2": {"apart": {"TaCp(NH)(CO)2*": "Ta to 1 N and 3 Ta; C to 3 Ta (×2); O to 2 Ta; O to 1 Ta; N to 2 Ta", "TaCp(NH)(CO)*": "Ta to 2 N and 4 Ta; C to 2 Ta; O to 1 Ta; N to 2 Ta", "CO*": "C to 3 Ta; O to 2 Ta"}, "along_the_path": {"before": {"eV_against_the_top_on_the_structures_mesh": -0.38, "parting_Ta1–C12_Å": 2.2, "bonded": "Ta to 1 N and 3 Ta; C to 3 Ta (×2); O to 2 Ta; O to 1 Ta; N to 2 Ta"}, "top": {"eV_against_the_top_on_the_structures_mesh": 0.0, "parting_Ta1–C12_Å": 2.59, "bonded": "Ta to 2 N and 4 Ta; C to 3 Ta; O to 2 Ta; C to 2 Ta; O to 1 Ta; N to 2 Ta"}, "after": {"eV_against_the_top_on_the_structures_mesh": -0.26, "parting_Ta1–C12_Å": 3.33, "bonded": "Ta to 2 N and 4 Ta; C to 3 Ta; O to 2 Ta; C to 2 Ta; O to 1 Ta; N to 2 Ta"}}, "at_the_top": {"bonds_to_the_slab_Å": {"Ta1–N(s)": [2.13, 2.62], "Ta1–Ta(s)": [2.93, 3.07, 3.08, 3.56], "C12–Ta(s)": [2.16, 2.33, 2.43], "O13–Ta(s)": [2.2, 2.32], "C14–Ta(s)": [2.22, 2.23], "O15–Ta(s)": [2.04], "N16–Ta(s)": [2.08, 2.27]}, "own_bonds_Å": {"Ta1–C2": 2.39, "Ta1–C4": 2.41, "C2–C4": 1.42, "Ta1–C6": 2.42, "C4–C6": 1.43, "Ta1–C8": 2.42, "C6–C8": 1.42, "Ta1–C10": 2.39, "C2–C10": 1.43, "C8–C10": 1.42, "Ta1–C12": 2.59, "C12–O13": 1.44, "Ta1–C14": 2.11, "C14–O15": 1.34, "Ta1–N16": 2.23}, "bader_charge_e": -2.46, "bader_charges_e": {"Ta1": 1.98, "C2": -0.13, "C4": -0.15, "C6": -0.14, "C8": -0.13, "C10": -0.14, "C12": -0.51, "O13": -1.1, "C14": -0.35, "O15": -1.1, "N16": -1.42}, "work_function_eV": {"clean": 4.27, "with_it": 3.96}, "d_band_centre_of_the_bonded_atoms_when_clean_eV": 0.92, "largest_move_of_a_slab_atom_Å": 0.16, "wavenumbers_cm-1": "35i 72 89 93 142 158 193 245 267 300 308 314 329 339 374 389 439 455 526 535 585 598 601 641 648 743 790 809 827 830 836 839 899 915 999 1008 1051 1060 1113 1116 1247 1352 1362 1418 1424 3131 3140 3149 3154 3161 3437", "structure_Å": "Ta1 0.00 0.00 1.22; C2 -0.87 -0.84 3.28; H3 -1.50 -1.72 3.24; C4 0.54 -0.80 3.43; H5 1.20 -1.66 3.53; C6 0.95 0.57 3.37; H7 1.97 0.94 3.44; C8 -0.21 1.37 3.21; H9 -0.22 2.45 3.11; C10 -1.34 0.51 3.13; H11 -2.37 0.80 2.97; C12 0.04 2.44 0.36; O13 -0.14 3.83 0.68; C14 -1.91 -0.71 0.65; O15 -3.04 -1.04 1.31; N16 2.16 -0.28 0.76; H17 2.74 -0.40 1.59; Ta(s) -1.05 -1.51 -1.24; Ta(s) -1.58 1.65 -0.85; Ta(s) 2.20 -1.96 -0.77; N(s) 0.03 0.29 -0.89; Ta(s) 1.96 1.40 -0.46; N(s) 0.40 -2.35 0.13; Ta(s) 1.03 4.04 -1.17; Ta(s) -1.71 5.06 -0.51; Ta(s) -3.79 -0.46 -0.51"}}, "notes": ["Whatever has over nine atoms other than H is in a wider cell than the rest. Each energy is taken against its own cell's clean slab."], "run_times": ["a search for a fragment's poses with the learned potential PET-MAD (185 atoms): 1,418 s on 16 vCPUs (AMD EPYC).", "a search for a step's saddles with the learned potential PET-MAD (185 atoms): 2,304 s on 16 vCPUs (Intel Xeon).", "rev-vdW-DF2 search for a saddle and its ends in our DFT code, with the learned potential PET-MAD choosing the steps (185 atoms): 2,909 s on 16 vCPUs (AMD EPYC).", "rev-vdW-DF2 relaxation of a slab in our DFT code (168 atoms): 202 s on 16 vCPUs (Intel Xeon).", "rev-vdW-DF2 single point on a slab in our DFT code, with a search for lower electronic states, 2 runs (168 atoms): 214 to 3,663 s each on 16 vCPUs (AMD EPYC, Intel Xeon).", "r²SCAN+rVV10 single point on a slab in our DFT code, with a search for lower electronic states, 2 runs (168 to 185 atoms): 451 to 513 s each on 16 vCPUs (AMD EPYC).", "optB88-vdW single point on a slab in our DFT code, with a search for lower electronic states, 2 runs (168 to 185 atoms): 327 to 361 s each on 16 vCPUs (Intel Xeon).", "RPBE single point on a slab in our DFT code, with a search for lower electronic states, 2 runs (168 to 185 atoms): 170 to 182 s each on 16 vCPUs (AMD EPYC, Intel Xeon).", "searches for saddles and their ends with a learned potential, and not DFT (185 atoms): 36 s on one shared H100.", "a run of our DFT code that needed more memory (185 atoms): 649 s on 16 vCPUs (AMD EPYC).", "rev-vdW-DF2 single point on a slab in our DFT code, with a search for lower electronic states (185 atoms): 500 s on 32 vCPUs (AMD EPYC).", "rev-vdW-DF2 force constants of an adsorbate by finite differences in our DFT code, 3 runs (185 atoms): 4,298 to 5,534 s each on 16 vCPUs (AMD EPYC, Intel Xeon)."]}